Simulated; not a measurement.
{"formula": "MoFe4Cu", "space_group": "F-43m", "property": "orbital make-up of the electronic states", "method": {"name": "r²SCAN, with Löwdin's projections of the states", "program": "our DFT code", "known_error": "In our tests on 61 crystals, our DFT code and VASP agreed within 0.05 eV on a centre and 1 point on a share nine times in ten, but another choice of orbitals often changes a share by 10 to 60% of itself, and typically moves a centre by 0.1 eV, or by 0.3 for an early metal's d and 0.7 for a metal's p."}, "notes": ["Our DFT code projects the states on free atoms' orbitals, made orthogonal by Löwdin's method, and our own script averages over energy, so counts and shares are approximate.", "A shell's centre is the mean energy of the middle 80% of its filled states, over all its element's atoms, and its marks are the means around their 10% and 90% points. Its count includes its share of the bonds, so a formally empty shell has one too.", "Energies are from the Fermi level, and states are counted down to −12 eV, or −17 for Mo 4d. A shell may have gaps between its marks, so its centre is a mean and needn't be a level. Weight in a distant band can pull a mark far out, and the centre too.", "Densities of states are of both spins, and are converged to about 5%, except beside narrow peaks and in dips. Those at the Fermi level are averaged over about 0.1 eV, so beside a steep edge they take in its tail.", "The rest of the states lies in shells that aren't named, such as most elements' outer s, or in no orbital, as between the atoms. Most metals' empty p shells aren't projected on, so their neighbours' counts and shares take in part of that weight.", "The remaining notes are on the crystal's structure and ground state.", "r²SCAN puts the magnetic metals Cr, Fe and Co too low in energy beside many of their compounds, so one that has been made can seem unstable, most of all where that element is among its competing phases.", "r²SCAN can give a metal moments that are too large, or that the real one lacks, and can choose the wrong order."], "structure": {"cell": {"a": 6.648}, "sites": [["Mo", "4a", 0, 0, 0], ["Fe", "16e", 0.6245, 0.6245, 0.6245], ["Cu", "4c", 0.25, 0.25, 0.25]], "relaxed_in": "r²SCAN", "starting_structure": "a calculated one from the Alexandria database"}, "values": {"filled_shells": {"Mo 4d": {"electrons_per_atom": 5.4, "centre_eV": -2.92, "lower_mark_eV": -5.1, "upper_mark_eV": -0.8}, "Fe 3d": {"electrons_per_atom": 6.8, "centre_eV": -2.64, "lower_mark_eV": -4.7, "upper_mark_eV": -0.8}, "Cu 3d": {"electrons_per_atom": 9.7, "centre_eV": -3.1, "lower_mark_eV": -4.3, "upper_mark_eV": -1.8}}, "states_at_the_fermi_level_per_eV_per_atom": 0.37, "mean_states_per_eV_per_atom_in_ranges_from_the_fermi_level": {"−1.5 to 0 eV": 0.95, "−0.3 to 0 eV": 0.51, "0 to 0.3 eV": 0.56, "0 to 1.5 eV": 0.86}, "shares_at_the_fermi_level_percent": {"Fe 3d": 62, "Mo 4d": 17, "Cu 3d": 3, "the rest": 18}, "states_at_the_fermi_level_per_eV_per_atom_of_its_element": {"Mo 4d": 0.38, "Fe 3d": 0.34, "Cu 3d": 0.062}}, "ground_state": {"method": "r²SCAN", "program": "our DFT code", "energy_above_hull_meV_per_atom": 219, "magnetic_order": "ferrimagnetic"}, "notes_on_the_results": {"notes": ["Within 1.5 eV of the Fermi level the density of states, per eV and atom and averaged over about 0.1 eV, is highest (1.59) at −1.35 eV. Within 1.5 eV of the Fermi level it is lowest (0.36) at −0.05 eV."]}, "run_times": {"this_property": ["Our DFT code, r²SCAN single point with density of states (6 atoms, 9×9×9 k-mesh, 17×17×17 k-mesh for the density of states, spin-polarised): 79 s on 4 vCPUs (AMD EPYC)."]}}